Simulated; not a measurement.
{"formula": "K", "space_group": "Im-3m", "property": "sound speeds, the Debye temperature, and rough estimates of the thermal conductivity", "method": {"name": "Christoffel's equation for sound, starting from the crystal as relaxed in PBE", "program": "dft", "run_in": "PBE", "by_quantity": ["Debye temperature, longitudinal speed of sound, transverse speed of sound: PBE, from the elastic constants"], "in_general": "The elastic constants, from strained cells in the ground state's own method, give the speeds and the Debye temperature. Cahill's model gives the conductivity of a glass, and Slack's formula a rough one for the crystal, with no scattering calculated and the anharmonicity guessed from Poisson's ratio. In our test on 51 measured crystals, with r²SCAN's elastic constants, Slack's was typically off by a factor of 2.6, either way. The ground state's own program gives the stresses. Our own scripts fit the elastic constants to them, and apply the published formulas."}, "values": {"longitudinal_sound_speed_of_a_polycrystal_in_km/s": 2.44, "shear_sound_speed_of_a_polycrystal_in_km/s": 1.19, "Debye_mean_of_the_sound_speeds_in_km/s": 1.24, "highest_sound_speed_in_any_direction_in_km/s": 2.86, "lowest_sound_speed_in_any_direction_in_km/s": 0.62, "acoustic_impedance_of_a_polycrystal_in_MRayl": 2.2, "Debye_temperature_from_the_elastic_constants_in_K": 88, "least_lattice_thermal_conductivity_at_300_K_by_Cahill's_model_in_W/(m_K)": 0.15, "lattice_thermal_conductivity_at_300_K_by_Slack's_formula_in_W/(m_K)": null}, "structure": {"cell": {"a": 5.282}, "sites": [["K", "2a", 0, 0, 0]], "relaxed_in": "PBE", "starting_structure": "a measured one from the Crystallography Open Database"}, "notes_on_the_results": {"notes": ["Sound, from the elastic constants by the DFT code's PBE: in a polycrystal 2.44 km/s lengthwise and 1.19 in shear, from a bulk modulus of 3.6 GPa, a shear modulus of 1.2 GPa and a density of 0.88 g/cm³. Its acoustic impedance is 2.2 MRayl.", "The three waves' speeds in km/s are 2.15, 1.75 and 1.75 along a. Over all directions they range from 0.62 to 2.86.", "Debye temperature: 88 K, from a mean speed of 1.24 km/s, which is over the single crystal's directions and weights the slowest waves most.", "Cahill's model gives 0.15 W/(m K) at 300 K for the conductivity that its lattice would have as a glass, which is roughly the least that it could have.", "In PBE it is a metal, whose electrons carry and scatter heat, so Slack's estimate is left out."]}, "run_times": {"this_calculation": ["PBE relaxation in a fixed cell for the elastic constants, 2 runs (1 atom, 18×18×18 k-mesh, 1 step): 5 s each on 4 vCPUs (AMD EPYC)."]}}